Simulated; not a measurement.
{"formula": "Sc3AuAl3Si2", "space_group": "P-62m", "property": "Mössbauer parameters", "of": {"nucleus": "197Au"}, "method": {"name": "r²SCAN", "program": "dft", "known_error": "Those of linear gold(I) were 11 to 38% too small, and those of square-planar gold(III) up to 1.9 mm/s off, most of all where the measured one is near zero."}, "notes": ["Spin–orbit coupling is left out, which can move the gradients at and beside Au. In our tests it moved some heavy elements' by next to nothing, and Bi's in Bi₂Se₃ by over half.", "The line was fitted to shifts from −1.47 to +2.45 mm/s, so one outside that range may be further off."], "structure": {"cell": {"a": 6.674, "c": 4.065}, "sites": [["Sc", "3f", 0.4205, 0, 0], ["Au", "1a", 0, 0, 0], ["Al", "3g", 0.7518, 0, 0.5], ["Si", "2d", "1/3", "2/3", 0.5]], "relaxed_in": "r²SCAN", "starting_structure": "a calculated one from the Alexandria database"}, "values": {"sites": {"Au": {"isomer_shift_mm_per_s": null, "quadrupole_splitting_mm_per_s": -0.7, "Vzz_1e21_V_per_m2": -6.59, "asymmetry": 0, "Vzz_axis": "along c"}}}, "ground_state": {"method": "r²SCAN", "program": "dft", "energy_above_hull_meV_per_atom": 0, "magnetic_order": "none"}, "notes_on_the_results": {"notes": ["The parameters are for atoms at rest. Velocities are for the γ ray of 77.3 keV. The splitting has the sign of eQVzz, for the ground level's tabulated quadrupole moment Q of +547 mb (Stone, IAEA, INDC(NDS)-0833, 2021).", "At Au the isomer shift comes out as +5.19 mm/s.", "By Löwdin's projections in the DFT code, Au's d orbitals hold 9.51 electrons, and dxy + dx²−y² − (dxz + dyz)/2 − dz² is +0.04, with z along the axis of Vzz. These counts move charge from anions to cations, so they compare only between sites with like neighbours, and to about 0.03 electron. A positive imbalance makes Vzz more positive, but uneven p orbitals, which aren't counted, often outweigh it.", "The isomer shift is against a source in Pt, from the density at the nucleus by a straight line that is fitted to the measured shifts of 12 sites. It misses those by nearly a fifth of their range, so the shift isn't given as a value."]}, "run_times": {"this_property": ["r²SCAN single point with electric field gradients (9 atoms, 2,880 k-points): 88 s on 4 vCPUs (Intel Xeon).", "r²SCAN single point with electric field gradients on a coarser k-mesh as a check (9 atoms, 1,600 k-points): 31 s on 4 vCPUs (Intel Xeon).", "r²SCAN single point (9 atoms, 768 k-points): 22 s on 4 vCPUs (AMD EPYC).", "Together these used 9.4 vCPU-minutes."]}}